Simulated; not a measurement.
{"what": "Modifying a surface, as before an etch: added HF, on bare rutile GeO₂(110)", "coverage": "4 HF molecules in the cell, which is 3.7 per nm², or 2/3 for each (1×1) cell of the unreconstructed face", "series": "The coverage changes, through 1, 2, 3, 4, 6 and 9 in the cell.", "method": "Plane-wave PAW DFT in our DFT code, with a smooth cutoff centred on 570 eV, a Γ-centred 2×2 mesh, a dipole correction, and Gaussian smearing of 0.02 eV, extrapolated to zero. Slabs and gases were relaxed in r²SCAN+rVV10. RPBE, rev-vdW-DF2 and HSE06 are single points on the r²SCAN+rVV10 structures and lattice, and of those only rev-vdW-DF2 has dispersion. The cell keeps the untreated lattice, so a modified layer can be strained. Energies have no zero-point, thermal or spin–orbit terms, and none is a barrier. Each slab's energy had a search for lower electronic states, spin-polarised ones included (a lighter one in HSE06). Each gas is the lowest of a few shapes, in each functional's own lowest spin, which needn't be the measured ground state.", "starting_surface": "Ge₄₈O₉₆, over 107.1 Å². The slab was cut from the bulk crystal, with 4 trilayers, of which the lowest 2 are held. Its back is bare and relaxed. Binding on this face changes with the number of layers. On the bare slab, split water is bound about 0.1 eV (7%) more weakly than with five or six.", "search": "Basin hopping with short anneals, on the learned potentials PET-MAD-XS and PET-MAD-S (1.6), which have no spin, tried 9,248 structures, with the added atoms on the surface, in its bonds and beneath it. The lowest structures at a lower coverage (repeated at other sites) and with other added elements were also tried here, first on a learned potential. The surface's own atoms could move, but none was added or lost. A structure didn't count if a molecule had come off (but for a hydride that hydrogen bonds hold), if two like added atoms had bonded, if one lay among the held atoms, or if it stood over 6 Å above the starting top. DFT calculated 16 of them and relaxed 16, with PET-MAD-S choosing the optimiser's steps. The lowest in this cell needn't be the real surface's form, nor one that it can reach.", "known_errors": "This surface's values haven't been checked against measurements. On elemental metals, r²SCAN+rVV10 overbound 14 measured adatoms by a mean 12% of their bonds (0.41 eV), and RPBE erred by 5%. Against nine measured enthalpies of reactions among main-group gases, the bare electronic energies were off by a mean 2% (0.16 eV) in r²SCAN+rVV10, 8% in RPBE, 5% in rev-vdW-DF2 and 2% in HSE06. Against four of tungsten's fluorides, which also lack spin–orbit coupling, r²SCAN+rVV10 overbound by a mean 7% (0.9 eV). Removal energies haven't been checked against measurements, and aren't etch rates. They can jump by several eV between coverages, with how well the hole heals. Of about 1,600 whose remaining atoms another calculation also reached, a fifth were over 10% lower with the rest in its lowest known form. RPBE's removal energies can be far below the others'. In one test each on Si, TiN and HfO₂, relaxing the slabs in RPBE at its own volume raised them by 1, 5 and 19% (up to 0.65 eV), which closed under a fifth of that difference. A second search, twice as hard and from another seed, ended over 0.05 eV a cell above or below the first in 3 of 78 plain overlayers, and in 33 of 76 rebuilt layers. Those 33 differed by a median 3% of the mean reaction energy (0.04 eV), and four by over 10%. On the same structures and one k-point, VASP differed from our DFT code by a mean 0.7% in both 173 reaction energies (0.01 eV) and 100 removal energies (0.03 eV).", "lowest_structure_in_r²SCAN+rVV10": "The added atoms lie on the surface, and break none of its back bonds. Still whole: 0 of the 4 HF.", "reaction_energies_eV (negative is downhill)": [{"reaction": "HF(g) → HF(surface, split or whole)", "mean_from_the_starting_surface": {"r²SCAN+rVV10": -1.79, "RPBE": -0.94, "rev-vdW-DF2": -1.46, "HSE06": -1.46}, "methods_on_its_sign": "they agree", "mean_from_3_to_4_in_the_cell": {"r²SCAN+rVV10": -1.46, "RPBE": -0.56, "rev-vdW-DF2": -1.14, "HSE06": -1.09}}], "taking_off_an_atom": {"about": "The energy to take one atom of the surface into the gas, alone or with ligands from within 5 Å. PET-MAD-S ranked up to 12 unlike atoms that have enough within that reach, mostly with only their own and the nearest others, and DFT relaxed what the easiest of those left behind. That had no further search, so each value is an upper bound on its reaction's energy in this cell. A lone atom was taken from a modified site. Bonds and moves are net changes, since a like atom can drop into the hole. Only these products were tried.", "from_this_surface": [{"leaves_as": "GeF₄(g)", "its_unpaired_electrons_in_r²SCAN+rVV10": 0, "energy_eV": {"r²SCAN+rVV10": 6.23, "RPBE": 2.96, "rev-vdW-DF2": 5.15, "HSE06": 5.01}, "methods_on_the_sign": "they agree", "bonds_cut": {"Ge–O": 6, "Ge–F": 4}, "its_ligands": "It had none of its 4 ligands, and took 4 from other atoms.", "atoms_tried": 1, "largest_move_of_the_rest_Å": 1.55}, {"leaves_as": "H₂O(g)", "its_unpaired_electrons_in_r²SCAN+rVV10": 0, "energy_eV": {"r²SCAN+rVV10": 3.33, "RPBE": 2.38, "rev-vdW-DF2": 3.07, "HSE06": 2.94}, "methods_on_the_sign": "they agree", "bonds_cut": {"Ge–O": 3, "O–H": 2}, "net_bonds_gained_by_the_rest": {"Ge–F": 2}, "its_ligands": "It had none of its 2 ligands, and took 2 from other atoms.", "atoms_tried": 6, "largest_move_of_the_rest_Å": 2.65}]}, "the_modified_layer": {"about": "All in r²SCAN+rVV10, as means over each group. For the surface's own atoms, two numbers are the values before and after the modification. Bonds are judged by distance. A back bond joins two of the starting surface's atoms, other than H and terminal groups, and counts as broken once it's 25% longer or another atom has gone into it. ICOHP (more negative for a stronger covalent bond, and not a bond energy) and the bond order ICOBI come from our DFT code's own, still provisional projection, and compare only between bonds of the same elements. Bader's charges are left out where their basins are in doubt. Löwdin's depend on the projection, and show only trends.", "added_atoms": [{"atoms": "4 F, bonded to 1 Ge", "height_over_those_Å": 1.76, "Bader_charge_e": -0.74, "Löwdin_charge_e": -0.5, "F–Ge": {"length_Å": 1.778, "ICOHP_eV": -6.69, "ICOBI": 0.55}}, {"atoms": "4 H, bonded to 1 O", "height_over_those_Å": 0.51, "Bader_charge_e": 0.65, "Löwdin_charge_e": 0.43, "H–O": {"length_Å": 0.982, "ICOHP_eV": -9.09, "ICOBI": 0.74}}], "lowest_and_highest_added_atom_over_the_starting_top_Å": [0.51, 0.51], "mean_distance_to_the_nearest_like_added_atom_Å": {"H": 2.89, "F": 2.89}, "the_surface's_atoms": [{"atoms": "4 Ge, bonded to 1 F of the added atoms", "rise_Å": 0.21, "Bader_charge_e": [2.53, 2.62], "change_of_Löwdin_charge_e": 0.02, "back_bonds_an_atom": {"before": 5.0, "kept": 5.0}, "kept_back_bonds": {"to": "O", "length_Å": [1.852, 1.903], "ICOHP_eV": [-6.25, -5.54], "ICOBI": [0.613, 0.512]}}, {"atoms": "4 O, bonded to 1 H of the added atoms", "rise_Å": 0.0, "Bader_charge_e": [-1.23, -1.24], "change_of_Löwdin_charge_e": 0.1, "back_bonds_an_atom": {"before": 2.0, "kept": 2.0}, "kept_back_bonds": {"to": "Ge", "length_Å": [1.787, 1.925], "ICOHP_eV": [-7.64, -5.21], "ICOBI": [0.73, 0.494]}}], "broken_back_bonds_in_the_cell": 0}, "levels_eV": {"about": "The edges are the highest filled and lowest empty levels on the mesh, from the vacuum over the top face. The whole slab's are often states of its untreated back, so the upper half's take only levels with a third or more of their weight above about the starting slab's middle, and can jump by 1 eV or more as a level crosses that share. They are a thin slab's, which may be surface states, and aren't the bulk's ionisation energy or electron affinity.", "edges": {"r²SCAN+rVV10": {"before": {"whole_slab": [-8.27, -5.98], "upper_half": [-8.28, -5.98]}, "after": {"whole_slab": [-8.04, -5.64], "upper_half": [-8.14, -4.96]}}, "HSE06": {"before": {"whole_slab": [-9.12, -5.65], "upper_half": [-9.13, -5.65]}, "after": {"whole_slab": [-8.91, -5.32], "upper_half": [-9.05, -4.62]}}}, "rise_of_the_vacuum_level_over_the_held_atoms'_potential": {"r²SCAN+rVV10": -0.22, "RPBE": -0.16, "rev-vdW-DF2": -0.19, "HSE06": -0.2}}, "other_structures": {"others_that_r²SCAN+rVV10_relaxed_to_within_0.01_to_0.2_eV_a_cell": 6, "some_with_other_sites_or_bonds (which needn't be the next lowest)": [{"r²SCAN+rVV10_energy_above_this_one_eV_a_cell": 0.29, "added_atoms": "4 H bonded to 1 O; 3 F bonded to 1 Ge; 1 F bonded to 2 Ge. Broken bonds of the surface's own: 2. New ones: 1."}]}, "structure": {"about": "Relaxed in r²SCAN+rVV10, in Cartesian Å, and without its 102 deepest atoms.", "cell": [[10.619, 0.0, 0.0], [3.333, 10.083, 0.0], [0.0, 0.0, 31.0]], "added": ["H 2.83 0.96 14.44", "H 9.80 6.01 14.44", "H 12.14 7.70 14.44", "H 5.17 2.66 14.44", "F 7.28 9.50 14.43", "F 10.92 4.46 14.43", "F 2.64 6.15 14.43", "F 6.28 1.11 14.43"], "others": ["O 2.35 1.65 13.93", "O 9.32 6.70 13.93", "O 4.67 3.33 13.93", "O 11.64 8.37 13.93", "O 10.61 0.00 13.89", "O 6.97 5.05 13.89", "O 10.60 2.42 12.76", "O 6.96 7.46 12.76", "O 8.32 0.77 12.76", "O 4.68 5.82 12.76", "O 2.36 4.08 12.74", "O 9.33 9.13 12.74", "Ge 1.08 0.83 12.73", "Ge 8.05 5.87 12.73", "Ge 5.84 4.28 12.73", "Ge 12.82 9.32 12.73", "Ge 7.44 9.28 12.68", "Ge 11.09 4.24 12.68", "Ge 2.80 5.93 12.68", "Ge 6.44 0.89 12.68", "Ge 3.46 2.55 12.64", "Ge 10.44 7.59 12.64", "O 9.19 4.33 12.59", "O 3.31 7.76 12.59", "O 5.55 9.37 12.59", "O 6.95 2.71 12.59", "O 11.54 6.07 12.52", "O 4.56 1.03 12.52", "Ge 8.78 2.55 12.42", "Ge 5.13 7.59 12.42", "O 2.24 1.73 11.49", "O 4.63 3.46 11.49", "O 9.21 6.77 11.49", "O 11.60 8.50 11.49", "O 10.56 0.08 11.42", "O 6.91 5.13 11.42", "O 11.12 4.18 10.73", "O 7.47 9.22 10.73", "O 6.50 0.84 10.73", "O 2.85 5.88 10.73", "O 8.81 2.50 10.63", "O 5.17 7.54 10.63"]}, "beyond_DFT": {"method": "The RPA is exact exchange and the random-phase approximation's correlation on PBEsol's orbitals, in our DFT code, as single points without spin on the r²SCAN+rVV10 structures, and rSE adds renormalised single excitations. The slabs have one shifted k-point, or 2×2 where that needed a large correction, and 10 Å or more of vacuum, and the response a cutoff of 200 eV, with our DFT code's own corrections for the mesh and that cutoff. A 2×2 mesh moved three such energies by at most 2%, and six with large corrections by 1 to 22% (about 0.02 eV at most). 400 eV moved three on Si(100) by about 1%. These values haven't been checked against measurements.", "k_mesh": "1×1", "reaction": "HF(g) → HF(surface, split or whole)", "mean_from_the_starting_surface_eV": {"RPA": -1.55, "RPA+rSE": -1.62}}, "run_times": ["r²SCAN+rVV10 relaxation of the starting surface in our DFT code, with other functionals' single points (144 atoms): 1,311 s on 16 vCPUs (Intel Xeon).", "r²SCAN+rVV10 relaxations of a gas in our DFT code, with other functionals' single points, 3 runs (2 to 5 atoms): 71 to 1,851 s each on 8 vCPUs (AMD EPYC).", "relaxations with the treatment undone, on the learned potential PET-MAD-S (1.6): 44 s on 16 vCPUs (Intel Xeon 6975P-C).", "HSE06 single points in our DFT code, from r²SCAN+rVV10's states, 2 runs (144 to 152 atoms): 51 to 124 s each on one H100.", "basin hopping on the learned potentials PET-MAD-XS and PET-MAD-S (1.6), 2 runs (152 atoms): 4,123 to 4,407 s each on 16 vCPUs (AMD EPYC).", "r²SCAN+rVV10 relaxations of a coverage's candidates in our DFT code, with other functionals' single points (152 atoms): 3,837 s on 16 vCPUs (Intel Xeon 6975P-C).", "relaxations with a learned potential, and not DFT, 2 runs (152 atoms): 3 s each on one shared H100.", "r²SCAN+rVV10 relaxations of the surfaces that products leave behind, in our DFT code, with other functionals' single points (147 atoms): 1,991 s on 16 vCPUs (Intel Xeon 6975P-C).", "the RPA on PBEsol's orbitals, in our DFT code, 2 runs (144 to 152 atoms): 55 to 56 s each on one H100.", "the RPA on PBEsol's orbitals, in our DFT code (2 atoms): 10 s on one H200."]}